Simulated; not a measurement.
{"formula": "VCoAs", "space_group": "Pnma", "property": "magnetic ordering temperature, exchange couplings and magnons", "method": {"name": "r²SCAN linear response, with a classical Monte Carlo", "program": "The DFT code and UppASD 6.0.2"}, "notes": ["The spins are turned slightly, with all the electrons free to relax, and the energy is mapped on E = −Σ J e·e over pairs of unit vectors, so a positive J favours parallel spins.", "The Curie–Weiss temperature is much rougher than an ordering temperature, and can have the wrong sign where couplings compete.", "A coupling's neighbours are the number of such pairs that an atom of its first site has, on average.", "The remaining notes are on the crystal's structure and ground state.", "r²SCAN can choose the wrong magnetic order, or give one to a crystal that really has none."], "caution": "Some of these results are doubtful; see the notes after them.", "structure": {"cell": {"a": 6.032, "b": 3.73, "c": 6.866}, "sites": [["V", "4c", 0.0241, 0.25, 0.1793], ["Co", "4c", 0.1406, 0.25, 0.5601], ["As", "4c", 0.2629, 0.25, 0.8767]], "relaxed_in": "r²SCAN", "starting_structure": "a calculated one from the Materials Project"}, "values": {"neel_temperature_K": 545, "mean_field_temperature_K": 806, "curie_weiss_temperature_K": -593, "model_keeps_the_order": true, "magnon_bandwidth_meV": 283, "fastest_magnon_speed_km_per_s": 61, "slowest_magnon_speed_km_per_s": 25, "mean_spins_with_what_they_induce_μB": {"V": 1.86, "Co": 0.25}, "chief_couplings": [{"pair": "Co–Co", "distance_Å": 2.65, "neighbours": 2, "spins": "opposed", "J_meV": 0.7}, {"pair": "V–Co", "distance_Å": 2.71, "neighbours": 1, "spins": "opposed", "J_meV": -3.2}, {"pair": "V–Co", "distance_Å": 2.77, "neighbours": 2, "spins": "parallel", "J_meV": 1.2}, {"pair": "V–Co", "distance_Å": 2.84, "neighbours": 1, "spins": "parallel", "J_meV": 11.5}, {"pair": "V–Co", "distance_Å": 2.87, "neighbours": 2, "spins": "opposed", "J_meV": -3.8}, {"pair": "V–V", "distance_Å": 3.1, "neighbours": 2, "spins": "opposed", "J_meV": -40.6}, {"pair": "V–V", "distance_Å": 3.17, "neighbours": 2, "spins": "opposed", "J_meV": -42.5}, {"pair": "V–V", "distance_Å": 3.73, "neighbours": 2, "spins": "parallel", "J_meV": 5.4}, {"pair": "V–V", "distance_Å": 4.79, "neighbours": 2, "spins": "opposed", "J_meV": -6.5}, {"pair": "V–V", "distance_Å": 5.12, "neighbours": 4, "spins": "parallel", "J_meV": 4.7}]}, "ground_state": {"method": "r²SCAN", "program": "dft", "energy_above_hull_meV_per_atom": 0, "magnetic_order": "antiferromagnetic"}, "notes_on_the_results": {"notes": ["In this calculation it is an insulator, with a gap of 0.26 eV. That is judged on a k-mesh, between whose points so narrow a gap may close.", "All of one atom's couplings add up to: V +223, Co +13.7 meV. In such a sum each counts as positive where it favours this order. The model fades them out between 7 and 14 Å, and each sum is of the faded ones, though the chief couplings are given whole. In the model, parallel spins lie 98 meV per spin above this order, with the structure held.", "In the model this order is stable against every small turn, so no spiral, canting or other order lies lower.", "The magnons are from linear spin-wave theory without anisotropy. The highest magnons lie above this calculation's gap of about 0.26 eV, though the theory assumes that they lie far below the electrons' own excitations. So their bandwidth may be far too high.", "The response is on a k-mesh of 250 points, with a smearing of 0.05 eV.", "With the same couplings, quantum spins that all had one S would have mean-field and Curie–Weiss temperatures (S + 1)/S times as large as these classical ones. But the model's moments differ in size, and if the real spins do too, no such factor holds.", "The remaining notes are on the crystal's structure and ground state.", "Learned potentials relaxed some other structures of this formula and put them higher, and DFT didn't calculate them, so one may still be lower.", "Calculated moments can open a gap as narrow as this crystal's in one that is really a metal, as r²SCAN's do in TaSe₂, though a real gap may also be wider."]}, "run_times": {"this_property": ["r²SCAN single point (12 atoms, 108 k-points, spin-polarised, light settings): 23 s on 4 vCPUs (AMD EPYC).", "r²SCAN single point with exchange couplings (12 atoms, 250 k-points, spin-polarised): 4.8 min on 16 vCPUs (Intel Xeon).", "UppASD, classical Heisenberg Monte Carlo temperature scan with the model's ground state and spin waves (8 spins and 2,368 couplings per cell, supercells of some thousands of spins): 4.7 min on 2 vCPUs (AMD EPYC).", "Together these used 88 vCPU-minutes."]}}